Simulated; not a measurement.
{"kind": "a ferroelectric domain wall's energy and its barrier to moving", "material": "GaN", "phase": "wurtzite (P6₃mc), whose non-polar parent has flat hexagonal layers. That phase is assumed, and needn't be the stable one, nor switch in practice", "condition": "a bulk crystal strained across its polar axis, by +2% in both directions, with c relaxed, as in a film", "wall": "180° wall on (31-40), an IDB* with a kink every 3½ cells, whose step moves those kinks", "method": "Plane-wave PAW DFT at 0 K, with no applied field and no zero-point energy, in our DFT code, whose builds are named with the runs below. The main method is r²SCAN+rVV10, on whose forces the structures were relaxed. The periodic cell has 140 sites and two walls, and is 27 Å long. Its first two vectors are the single domain's, and its third was free, under that domain's own stress, so that the energies are enthalpies. The two domains were joined at a plane and relaxed, from 3 starts. The learned potential PET-MAD then relaxed 15 shaken or shifted copies of one wall, and found no other low form that passed our tests. The step is a climbing elastic band of 7 images, on which one wall moves by 0.78 Å to its next like place, everywhere at once. PET-MAD relaxed 4 starting paths, and DFT 1 of them, with steps that the potential proposed. All that was done again in r²SCAN and PBEsol, each from its own relaxed crystal. The values in LDA and HSE06 are single points on the main method's structures, stretched to each one's own lattice, which tend to agree better than separate relaxations would. Our DFT code's energies are on a 4×2×1 k-mesh through Γ, where the relaxations had it shifted, at a cutoff of 540 eV (510 in HSE06). Its search for lower electronic states was on for each of those points, which were closed shells, without spin. A real wall moves far more easily, by small nuclei and with the help of heat.", "numerical_checks": "In a few early wurtzites and PbTiO₃, VASP's wall energies and barriers on the same structures lay within 3% of these. In 19 walls a search three times as wide changed no energy by over 0.1%, and lowered no barrier by over 3.4 mJ/m² (7%). In short cells of 17 wurtzites and PbTiO₃ the RPA's wall energies lay 3 to 14% over r²SCAN's, and its barriers within 9%. In AgI, CuI and CuBr its energies were 25 to 290% higher, and its barriers up to 41%. In nine fluorites its energies lay within 3%, but for the Pbca wall's, which were about 10 mJ/m² (35 to 71%) lower, and its barriers were up to 54% higher. In longer cells GaN's values moved by under 1%, and the energy and barrier of PbTiO₃'s 90° wall by 1.5 and 11%.", "series": ["The 180° wall on (31-40), an IDB* with a kink every 3½ cells, whose step moves those kinks, in bulk GaN that is strained across its polar axis, changing the biaxial strain"], "lab_check": "No measured barrier or binding energy was found, nor any directly measured wall energy, so those are unchecked. The main method met five of six marks on walls' structure and gap, which were set beforehand. At GaN's (10-10) wall one domain's Ga layers lie 7.5 pm along c from the other's N layers, against a measured 8 ± 1 (7% less), and the wall expands by 4.7 pm, against 0 ± 4, which is the miss (1.7% of the planes' spacing; Labat et al., doi:10.1021/acsnano.5b03857). That plane is lower than (11-20), as is seen. The gap there is unchanged within 0.4%, where luminescence suggests a fall of 0.55% (arXiv:1607.04036). That met its mark only barely, so small changes of a gap shouldn't be trusted. In GaN with 31% Sc, the steps between facing columns are 2% larger for the metals, and 15% smaller for N, than those imaged in a film that its authors modelled at that share (arXiv:2312.08645).", "wall_energy_mJ_per_m2": {"r²SCAN+rVV10": 337.0, "r²SCAN": 317.6, "PBEsol": 313.4, "LDA": 341.8, "HSE06": 307.2}, "barrier_to_one_step_mJ_per_m2": {"r²SCAN+rVV10": 132.2, "r²SCAN": 132.2, "PBEsol": 126.4, "LDA": 134.1, "HSE06": 132.5}, "agreement": "The methods agree on the sign of the wall's energy, and span 10% of the largest value. The methods agree on the sign of the barrier, and span 6% of the largest value.", "frame": "The wall lies in the xy plane, with the domain A above it and B below, and a step moves it upwards, so that B grows. From the non-polar parent, A's cations are shifted against its anions towards +x, and B's towards −x, and at a 90° wall both towards +z as well. A row is a line of atoms along x.", "in_r²SCAN+rVV10": {"single_domain": {"lattice_Å": {"a": 3.24, "c": 5.124}, "tensile_stress_GPa": {"a": 8.4, "c": 0.0}, "change_of_polarisation_as_the_wall_passes_by_Berry_phases_µC_per_cm2": 253.5}, "expansion_across_the_wall_pm": 5, "offset_of_A's_cation_lattice_from_B's_along_x_and_y_pm": [69, 0], "rows_across_the_wall": {"columns": "element, height above the wall (Å), shift along x (Å) from the middle of its three anions in the basal plane and the two along c", "rows": ["Ga -6.4 -0.607", "Ga -6.1 -0.607", "Ga -5.6 -0.607", "Ga -5.3 -0.606", "Ga -4.8 -0.610", "Ga -4.5 -0.606", "Ga -4.0 -0.612", "Ga -3.8 -0.608", "Ga -3.2 -0.611", "Ga -3.0 -0.607", "Ga -2.5 -0.609", "Ga -2.2 -0.604", "Ga -1.7 -0.482", "Ga -1.4 -0.606", "Ga -0.9 -0.483", "Ga -0.6 -0.480", "Ga -0.1 -0.481", "Ga 0.1 0.481", "Ga 0.6 0.480", "Ga 0.9 0.483", "Ga 1.4 0.606", "Ga 1.7 0.482", "Ga 2.2 0.604", "Ga 2.5 0.609", "Ga 3.0 0.607", "Ga 3.2 0.611", "Ga 3.8 0.608", "Ga 4.0 0.612", "Ga 4.5 0.606", "Ga 4.8 0.610", "Ga 5.3 0.606", "Ga 5.6 0.607", "Ga 6.1 0.607", "Ga 6.4 0.607", "Ga 6.9 0.607"]}, "bonds_and_charges": {"about": "An ion's neighbours are the counter-ions within 1.27 times the mean of its three shortest bonds.", "in_a_domain": {"Ga": {"ions_by_number_of_neighbours": {"4": 2}, "shortest_mean_longest_bond_Å": [1.955, 1.964, 1.967], "least_and_most_Bader_charge": [1.66, 1.66]}, "N": {"least_and_most_Bader_charge": [-1.66, -1.66]}}, "within_2.9_Å_of_the_wall": {"Ga": {"ions_by_number_of_neighbours": {"4": 14}, "shortest_mean_longest_bond_Å": [1.931, 1.96, 1.985], "least_and_most_Bader_charge": [1.66, 1.67]}, "N": {"least_and_most_Bader_charge": [-1.67, -1.66]}}, "the_same_at_the_top_of_the_step": {"Ga": {"ions_by_number_of_neighbours": {"4": 15}, "shortest_mean_longest_bond_Å": [1.914, 1.965, 2.43], "least_and_most_Bader_charge": [1.64, 1.68]}, "N": {"least_and_most_Bader_charge": [-1.69, -1.66]}}}, "step": {"wall's_area_in_the_cell_Å2": 59.9, "images'_energies_meV": [0, 183, 427, 494, 415, 494, 431, 185, 0], "share_of_the_step's_dipole_by_formal_charges": [0.0, 0.12, 0.24, 0.33, 0.5, 0.67, 0.76, 0.88, 1.0], "furthest_move": "Ga, by 0.65 Å", "order": "The cell's 2 moving rows go one after another.", "field_that_would_tilt_every_image_below_the_start_to_first_order_MV_per_cm": 24.0}}, "in_r²SCAN": {"lattice_Å": {"a": 3.247, "c": 5.135}, "tensile_stress_GPa": {"a": 8.3, "c": 0.0}, "change_of_polarisation_as_the_wall_passes_by_Berry_phases_µC_per_cm2": 252.7}, "in_PBEsol": {"lattice_Å": {"a": 3.246, "c": 5.135}, "tensile_stress_GPa": {"a": 7.9, "c": 0.0}, "change_of_polarisation_as_the_wall_passes_by_Berry_phases_µC_per_cm2": 253.0}, "band_edges": {"about": "On the k-mesh, with the potentials lined up in the middles of the domains.", "r²SCAN+rVV10": {"gap_of_a_single_domain_eV": 2.12, "gap_of_the_cell_with_walls_eV": 2.091, "shifts_of_its_valence_and_conduction_edges_eV": [0.04, 0.02]}, "HSE06": {"gap_of_a_single_domain_eV": 2.949, "gap_of_the_cell_with_walls_eV": 2.924, "shifts_of_its_valence_and_conduction_edges_eV": [0.04, 0.02]}}, "structure_in_r²SCAN+rVV10": {"about": "The atoms within 5.5 Å of the plane where the domains were joined, in Å.", "cell": [[5.124, 0.0, 0.0], [0.0, 11.684, 0.0], [0.0, 6.742, 27.35]], "atoms": ["Ga -0.423 0.352 -5.341", "N 2.746 0.353 -5.344", "Ga 2.137 2.151 -4.831", "N 0.183 2.152 -4.826", "Ga -0.422 8.890 -4.564", "N 2.746 8.889 -4.566", "Ga 2.135 -0.999 -4.055", "N 0.183 -0.997 -4.047", "Ga -0.424 5.747 -3.790", "N 2.746 5.743 -3.790", "Ga 2.136 7.538 -3.274", "N 0.183 7.541 -3.267", "Ga -0.423 2.598 -3.005", "N 2.749 2.604 -3.014", "Ga 2.137 4.395 -2.488", "N 0.187 4.394 -2.493", "Ga -0.422 -0.545 -2.221", "N 2.753 -0.549 -2.236", "Ga 2.158 1.242 -1.750", "N 0.172 1.245 -1.737", "Ga -0.423 8.000 -1.443", "N 2.753 7.992 -1.456", "Ga 2.158 9.780 -0.964", "N 0.173 9.786 -0.953", "Ga -0.404 4.883 -0.695", "N 2.737 4.864 -0.694", "Ga 2.159 6.634 -0.181", "N 0.176 6.650 -0.170", "Ga 0.245 1.711 0.182", "N 2.228 1.695 0.171", "Ga 2.808 3.462 0.695", "N -0.333 3.481 0.694", "Ga 0.246 10.249 0.965", "N 2.231 10.243 0.954", "Ga 2.828 0.345 1.443", "N -0.348 0.353 1.456", "Ga 0.247 7.103 1.750", "N 2.232 7.100 1.737", "Ga 2.826 8.890 2.222", "N -0.349 8.895 2.237", "Ga 0.268 3.950 2.488", "N 2.218 3.951 2.494", "Ga 2.828 5.748 3.005", "N -0.345 5.741 3.014", "Ga 0.268 0.807 3.275", "N 2.221 0.804 3.268", "Ga 2.828 2.598 3.790", "N -0.341 2.602 3.790", "Ga 0.269 9.344 4.056", "N 2.221 9.342 4.048", "Ga 2.826 11.139 4.565", "N -0.342 11.140 4.568", "Ga 0.267 6.194 4.831", "N 2.221 6.194 4.827", "Ga 2.826 7.993 5.343", "N -0.342 7.992 5.345"]}, "run_times": ["r²SCAN+rVV10 relaxation of the unit cell in our DFT code, with starts or steps proposed by the learned potential PET-MAD, and its Berry phases, 2 runs (4 atoms): 25 to 31 s each on 8 vCPUs (AMD EPYC).", "r²SCAN+rVV10 relaxations and elastic bands of a clean wall in our DFT code, with starts or steps proposed by the learned potential PET-MAD (140 atoms): 1,558 s on 8 vCPUs (AMD EPYC).", "r²SCAN+rVV10 single points in our DFT code, with a search for lower electronic states (140 atoms): 201 s on 8 vCPUs (AMD EPYC).", "LDA relaxation of the unit cell in our DFT code, with starts or steps proposed by the learned potential PET-MAD, and its Berry phases, 2 runs (4 atoms): 28 to 42 s each on 8 vCPUs (AMD EPYC).", "LDA single points in our DFT code, with a search for lower electronic states (140 atoms): 143 s on 8 vCPUs (AMD EPYC).", "HSE06 relaxation of the unit cell in our DFT code, with starts or steps proposed by the learned potential PET-MAD, 2 runs (4 atoms): 28 to 32 s each on 8 vCPUs (AMD EPYC).", "HSE06 single points in our DFT code, with a search for lower electronic states (140 atoms): 66 s on one H200.", "r²SCAN relaxation of the unit cell in our DFT code, with starts or steps proposed by the learned potential PET-MAD, and its Berry phases, 2 runs (4 atoms): 25 to 27 s each on 8 vCPUs (AMD EPYC).", "r²SCAN relaxations and elastic bands of a clean wall in our DFT code, with starts or steps proposed by the learned potential PET-MAD (140 atoms): 1,616 s on 8 vCPUs (AMD EPYC).", "r²SCAN single points in our DFT code, with a search for lower electronic states (140 atoms): 180 s on 8 vCPUs (AMD EPYC).", "PBEsol relaxation of the unit cell in our DFT code, with starts or steps proposed by the learned potential PET-MAD, and its Berry phases, 2 runs (4 atoms): 22 s each on 8 vCPUs (AMD EPYC).", "PBEsol relaxations and elastic bands of a clean wall in our DFT code, with starts or steps proposed by the learned potential PET-MAD (140 atoms): 1,449 s on 8 vCPUs (AMD EPYC).", "PBEsol single points in our DFT code, with a search for lower electronic states (140 atoms): 134 s on 8 vCPUs (AMD EPYC)."]}